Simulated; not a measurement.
{"material": "ZrO2 with Sn on 3.12% of the cation sites, stress-free", "series": ["ZrO2 with 1 X on cation sites, in a cell of 32 formula units, stress-free: the element X changes", "ZrO2 with n Sn on cation sites, in a cell of 32 formula units, stress-free: the number n changes"], "method": "Plane-wave PAW DFT in our DFT code, with static nuclei, in a neutral periodic cell of 32 formula units, Zr31SnO64. Structures were searched with the learned potential PET-MAD, which also proposed the steps, and relaxed on r²SCAN+rVV10's forces at the k-point (¼, ¼, ¼). Values in r²SCAN, PBEsol and LDA are each relaxed again in that functional, on its own lattice, and HSE06's are single points on the r²SCAN+rVV10 structures. Energies, gaps and charges are taken on four k-points that include Γ, after a search for lower electronic states, which also tries spin in the main method, and in the others if the gap is narrow. A gap is between the last filled and the first empty level there, a defect's included. The smooth cutoff is centred at 570 eV, or 510 eV in HSE06. The cell's edges are free and its angles held. The polar phase's long axis is a, its polar and spacer layers alternate along b, and its polar axis is c. Space groups are those of the pure oxides. The starting state was tested for a plateau by relaxing its atoms further, towards 0.001 eV/Å, and then its cell if they moved, and any fall of over 0.5 meV per formula unit was kept. The reversed states and any minimum on a route weren't tested so. The cations are in one fixed quasi-random arrangement. Coordinations are Hoppe's effective ones, with their weighted bond lengths. The dopants' and vacancies' sites aren't searched again in the reversed state, so it can differ in energy. Uniform reversal is a climbing elastic band on which the rows of anions along c are held in step, as is the ions' net shift along a and b. The atoms are otherwise free. A barrier is its top over the starting state. That top wasn't tested for a second unstable direction, so a lower way may lie beside it. The polarisation is half the charge that a reversal moves along c, by Berry phases. Those phases, and the images' and the reversed state's energies, are at (¼, ¼, ¼). The steepest slope is the field along c at which the band's own path would run downhill throughout. Nothing is relaxed in a field, so it only estimates the intrinsic coercive field. Real films switch by nuclei and moving walls, at lower fields. The free path holds no atoms, and its barrier depends on the cell's size. It was searched with PET-MAD, on which its way between the saddles rests. The other methods have only the saddle that is highest in the main one.", "known_errors": ["The checks against measurements give mean differences, for r²SCAN+rVV10 unless another method is named. Our marks were set beforehand. A value's is in brackets, and changes between compositions or stresses have to be within 50% of their size, with 80% going the right way.", "The polarisation by the tetragonal route, against spontaneous ones inferred from Y-doped HfO2 films: 12% off on 3 values (mark 20%). This met our marks.", "That polarisation, against √3 times the remanent one of (111) HfO2 films with Ce, Y or Zr: 2.1 times as large on 5 values (mark 20%); the changes are 46% off; 2 of 2 go the right way. This missed our marks. A remanent value counts only the part of a film that is polar and switches.", "The steepest slope of a uniform reversal's energy against its polarisation, on the route where it's least, against the coercive fields along c of (111) HfO2 films with Ce, Y or Zr: 7.7 times as large on 5 values (mark 50%). This missed our marks. Films switch by nuclei and moving walls.", "Barriers have no measured values. Other dopants weren't checked, nor the effects of vacancies or strain.", "VASP's r²SCAN+rVV10 differs by 4% on 22 barriers (of 74 meV per formula unit on average).", "In undoped crystals, on 24 barriers (of 106 meV per formula unit on average), the differences from the RPA are 5% for r²SCAN+rVV10, 7% for r²SCAN, 5% for PBEsol, 9% for LDA and 12% for HSE06.", "The free path is searched twice, the second time harder, and the lower sound one is kept. ", "Our DFT code warns that the Berry phases' mesh is coarse, but 2×2×4 k-points changed 15 polarisations by 0.3% at most.", "Another quasi-random arrangement of the dopants changed 48 uniform barriers by 11% on average, and 37 meV per formula unit at most."], "doubts": ["Some of these results are doubtful; see the notes after them."], "starting_state": {"r²SCAN+rVV10": {"a_b_c_A": [5.273, 5.059, 5.083], "volume_per_cation_site_A3": 33.89, "by_element": {"Sn": {"coordination": 6.5, "bond_A": 2.116, "bader_charge_e": 2.6}, "Zr": {"coordination": 6.7, "bond_A": 2.146, "bader_charge_e": 2.69}, "O": {"coordination": 3.4, "bond_A": 2.144, "bader_charge_e": -1.34}}, "mean_anion_shifts_from_fluorite_A": {"tetragonal_along_a": 0.36, "polar_along_c": 0.284, "antipolar_along_c": 0.281}}, "gap_eV": {"r²SCAN+rVV10": 4.23, "HSE06": 5.33}}, "uniform_reversal": {"by the tetragonal structure": {"motion": "The threefold oxygens go back through their fluorite sites, and the same layers end polar.", "barrier_meV_per_formula_unit": {"r²SCAN+rVV10": 40.9, "r²SCAN": 39.9, "PBEsol": 39.2, "LDA": 37.1, "HSE06": 39.4}, "polarisation_uC_per_cm2": {"r²SCAN+rVV10": 52.7, "r²SCAN": 50.3, "PBEsol": 53.4, "LDA": 55.7}, "steepest_slope_as_a_field_there_and_back_MV_per_cm": {"r²SCAN+rVV10": [11.0, 10.3], "r²SCAN": [10.8, 9.7], "PBEsol": [10.4, 10.5], "LDA": [10.7, 10.7]}, "reversed_state's_energy_meV_per_formula_unit": {"r²SCAN+rVV10": 0.0, "r²SCAN": 0.1, "PBEsol": 0.0, "LDA": 0.0}, "r²SCAN+rVV10": {"tetragonal_minimum": "yes", "anions'_mean_travel_against_the_cations_A": 0.568, "effective_charge_of_an_anion_over_that_travel_e": -1.96, "images": {"charge_switched_uC_per_cm2": [0.0, 7.4, 14.4, 21.4, 28.6, 39.3, 52.7, 66.0, 76.4, 83.8, 91.0, 97.9, 105.4], "energy_meV_per_formula_unit": [0.0, 6.9, 22.0, 36.0, 40.8, 33.6, 26.2, 33.1, 39.4, 34.3, 20.6, 6.4, 0.0], "largest_force_left_eV_per_A": 0.04}}, "top": {"r²SCAN+rVV10": {"a_b_c_A": [5.246, 5.088, 5.094], "volume_per_cation_site_A3": 33.99, "by_element": {"Sn": {"coordination": 5.4, "bond_A": 2.07, "bader_charge_e": 2.58}, "Zr": {"coordination": 6.3, "bond_A": 2.137, "bader_charge_e": 2.69}, "O": {"coordination": 3.2, "bond_A": 2.135, "bader_charge_e": -1.35}}, "mean_anion_shifts_from_fluorite_A": {"tetragonal_along_a": 0.309, "polar_along_c": 0.122, "antipolar_along_c": 0.089}}, "gap_eV": {"r²SCAN+rVV10": 4.49, "HSE06": 5.59}}}, "with the layers changing roles": {"motion": "The spacer layers turn polar as the polar ones turn into spacers. Halfway is the Pbcn structure, or the tetragonal one where the antipolar shift vanishes.", "barrier_meV_per_formula_unit": {"r²SCAN+rVV10": 95.9, "r²SCAN": 67.2, "PBEsol": 96.2, "HSE06": 47.3}, "HSE06_along_the_band": {"about": "The r²SCAN+rVV10 top is image 6, where the start is 0. HSE06 was run on each inner image whose r²SCAN+rVV10 energy over the start is positive and exceeds 80% of HSE06's at that top, and its highest counts as its top. Its own path wasn't relaxed.", "energy_by_image_meV_per_formula_unit": {"2": 26.9, "3": 46.1, "4": 47.0, "5": 36.9, "6": 29.7, "7": 37.5, "8": 47.3, "9": 46.1, "10": 26.8}}, "another_way": "In r²SCAN+rVV10 this band keeps an antipolar shift halfway, as the Pbcn structure does. A second band to the same state, begun by the tetragonal structure, has a barrier of 40.3 meV per formula unit. So this route's other values aren't for the lowest way to that state.", "polarisation_uC_per_cm2": {"r²SCAN+rVV10": 52.7, "r²SCAN": 50.3, "PBEsol": 53.4, "LDA": 55.7}, "steepest_slope_as_a_field_there_and_back_MV_per_cm": {"r²SCAN+rVV10": [15.4, 15.3], "r²SCAN": [12.1, 12.2], "PBEsol": [15.1, 15.1]}, "reversed_state's_energy_meV_per_formula_unit": {"r²SCAN+rVV10": -0.1, "r²SCAN": -0.1, "PBEsol": -0.1, "LDA": -0.1}, "no_field": "In LDA the band takes another way, or is too irregular for one.", "antipolar_shift_near_halfway_A": {"r²SCAN+rVV10": 0.36, "r²SCAN": 0.38, "PBEsol": 0.35, "LDA": 0.01}, "r²SCAN+rVV10": {"anions'_mean_travel_against_the_cations_A": 0.568, "effective_charge_of_an_anion_over_that_travel_e": -1.96, "images": {"charge_switched_uC_per_cm2": [0.0, 10.7, 23.0, 34.0, 43.6, 52.2, 52.6, 53.4, 61.8, 71.2, 82.3, 94.7, 105.4], "energy_meV_per_formula_unit": [0.0, 11.4, 44.7, 78.1, 94.1, 95.8, 96.0, 95.8, 93.9, 77.9, 44.5, 11.2, -0.1], "largest_force_left_eV_per_A": 0.04}}, "top": {"r²SCAN+rVV10": {"a_b_c_A": [5.662, 4.999, 5.199], "volume_per_cation_site_A3": 36.79, "by_element": {"Sn": {"coordination": 5.9, "bond_A": 2.067, "bader_charge_e": 2.61}, "Zr": {"coordination": 5.8, "bond_A": 2.095, "bader_charge_e": 2.7}, "O": {"coordination": 2.9, "bond_A": 2.094, "bader_charge_e": -1.35}}, "mean_anion_shifts_from_fluorite_A": {"tetragonal_along_a": 0.551, "polar_along_c": 0.0, "antipolar_along_c": 0.356}}, "gap_eV": {"r²SCAN+rVV10": 4.71, "HSE06": 5.82}}}, "across the cation planes": {"motion": "The threefold oxygens go on through a plane of cations, by the Pbcm structure. That moves charge the opposite way to the other two routes.", "barrier_meV_per_formula_unit": {"r²SCAN+rVV10": 129.4, "r²SCAN": 143.0, "PBEsol": 134.9, "LDA": 130.6, "HSE06": 164.1}, "polarisation_uC_per_cm2": {"r²SCAN+rVV10": 67.4, "r²SCAN": 69.2, "PBEsol": 67.2, "LDA": 66.8}, "steepest_slope_as_a_field_there_and_back_MV_per_cm": {"r²SCAN+rVV10": [13.5, 13.5], "r²SCAN": [14.4, 14.4], "PBEsol": [14.2, 14.2], "LDA": [14.1, 14.1]}, "reversed_state's_energy_meV_per_formula_unit": {"r²SCAN+rVV10": 0.1, "r²SCAN": 0.1, "PBEsol": 0.1, "LDA": 0.1}, "r²SCAN+rVV10": {"anions'_mean_travel_against_the_cations_A": 0.703, "effective_charge_of_an_anion_over_that_travel_e": -2.03, "images": {"charge_switched_uC_per_cm2": [0.0, 8.7, 19.2, 32.2, 48.6, 67.4, 86.3, 102.7, 115.7, 126.2, 134.9], "energy_meV_per_formula_unit": [0.0, 8.0, 32.3, 68.9, 109.9, 129.3, 109.9, 69.0, 32.4, 8.1, 0.1], "largest_force_left_eV_per_A": 0.04}}, "top": {"r²SCAN+rVV10": {"a_b_c_A": [5.297, 5.009, 4.977], "volume_per_cation_site_A3": 33.01, "by_element": {"Sn": {"coordination": 5.9, "bond_A": 2.083, "bader_charge_e": 2.58}, "Zr": {"coordination": 6.1, "bond_A": 2.127, "bader_charge_e": 2.68}, "O": {"coordination": 3.0, "bond_A": 2.112, "bader_charge_e": -1.34}}, "mean_anion_shifts_from_fluorite_A": {"tetragonal_along_a": 0.371, "polar_along_c": 0.622, "antipolar_along_c": 0.622}}, "gap_eV": {"r²SCAN+rVV10": 4.38, "HSE06": 5.38}}}}, "easiest_uniform_route": {"r²SCAN+rVV10": "with the layers changing roles or by the tetragonal structure (within 2 meV)", "note": "r²SCAN+rVV10 counts the second band with the layers changing roles. The other methods have only the first bands."}, "lowest_free_path_found": {"search": "PET-MAD relaxed 14 paths, towards 3 reversed states. The one that was kept, by its r²SCAN+rVV10 top, began as the route by the tetragonal structure, taken as a moving front. It has 3 high summits in PET-MAD, of which r²SCAN+rVV10 refined 2. No path began from the second, lower band with the layers changing roles, which might have led to a lower one.", "barrier_meV_per_formula_unit": {"r²SCAN+rVV10": 38.6, "r²SCAN": 36.9, "PBEsol": 38.2, "LDA": 35.9, "HSE06": 36.4}, "r²SCAN+rVV10": {"barrier_eV_per_cell": 1.24, "barrier_over_the_lowest_uniform_one": 0.96, "rows_of_oxygen_at_the_top": {"under a fifth of the way": 0, "on their way": 8, "over four fifths of the way": 0}}, "top": {"r²SCAN+rVV10": {"a_b_c_A": [5.251, 5.087, 5.096], "volume_per_cation_site_A3": 34.03, "by_element": {"Sn": {"coordination": 5.7, "bond_A": 2.066, "bader_charge_e": 2.59}, "Zr": {"coordination": 6.3, "bond_A": 2.136, "bader_charge_e": 2.69}, "O": {"coordination": 3.2, "bond_A": 2.134, "bader_charge_e": -1.35}}, "mean_anion_shifts_from_fluorite_A": {"tetragonal_along_a": 0.313, "polar_along_c": -0.12, "antipolar_along_c": -0.097}}, "gap_eV": {"r²SCAN+rVV10": 4.56, "HSE06": 5.67}}}, "changes": {"from": "ZrO2, stress-free", "the barrier to uniform reversal by the tetragonal structure, in meV per formula unit": {"r²SCAN+rVV10": -1.3, "r²SCAN": -0.9, "PBEsol": -2.3, "LDA": -1.9, "HSE06": -1.7, "methods_agree_on_the_sign": "too close to tell"}, "the barrier to uniform reversal with the layers changing roles, in meV per formula unit": {"r²SCAN+rVV10": -13.2, "r²SCAN": -12.0, "PBEsol": -11.8, "HSE06": -12.2, "methods_agree_on_the_sign": "yes among these, but there is no value in LDA", "note": "The other case's record lists a doubt on this."}, "the barrier to uniform reversal across the cation planes, in meV per formula unit": {"r²SCAN+rVV10": 0.3, "r²SCAN": 0.6, "PBEsol": 0.1, "LDA": -0.1, "HSE06": 0.3, "methods_agree_on_the_sign": "too close to tell"}, "the barrier on the lowest free path found, in meV per formula unit": {"r²SCAN+rVV10": -3.6, "r²SCAN": -3.9, "PBEsol": -3.4, "LDA": -2.4, "HSE06": -4.5, "methods_agree_on_the_sign": "yes"}, "the polarisation that reverses by the tetragonal structure, in μC/cm²": {"r²SCAN+rVV10": -1.0, "r²SCAN": -1.4, "PBEsol": -1.1, "LDA": -0.7, "methods_agree_on_the_sign": "yes"}, "the polarisation that reverses across the cation planes, in μC/cm²": {"r²SCAN+rVV10": 0.9, "r²SCAN": 1.4, "PBEsol": 1.0, "LDA": 0.7, "methods_agree_on_the_sign": "yes"}}, "r²SCAN+rVV10_structure_at_the_top_by_the_tetragonal_structure": {"cell_A": [[10.491, 0.0, 0.0], [0.0, 10.175, 0.0], [0.0, 0.0, 10.188]], "fractional_positions": {"Sn": "0.0090 0.0019 0.0097", "Zr": "0.0043 0.0020 0.5107; 0.9943 0.2448 0.2602; 0.9926 0.2479 0.7617; 0.0075 0.5033 0.0097; 0.0059 0.5025 0.5108; 0.9920 0.7460 0.2593; 0.9944 0.7495 0.7609; 0.2447 0.0034 0.2624; 0.2447 0.0025 0.7602; 0.2566 0.2476 0.0123; 0.2557 0.2471 0.5118; 0.2424 0.5036 0.2609; 0.2431 0.5031 0.7602; 0.2552 0.7480 0.0106; 0.2547 0.7479 0.5101; 0.5056 0.0033 0.0104; 0.5072 0.0029 0.5109; 0.4940 0.2474 0.2612; 0.4932 0.2478 0.7599; 0.5050 0.5031 0.0109; 0.5064 0.5030 0.5109; 0.4923 0.7466 0.2612; 0.4929 0.7472 0.7605; 0.7431 0.0006 0.2602; 0.7437 0.0032 0.7617; 0.7542 0.2476 0.0099; 0.7573 0.2469 0.5100; 0.7435 0.5016 0.2595; 0.7442 0.5036 0.7611; 0.7536 0.7470 0.0109; 0.7569 0.7464 0.5103", "O": "0.1496 0.1368 0.1461; 0.1031 0.1330 0.3941; 0.1475 0.1353 0.6450; 0.1011 0.1325 0.8950; 0.0879 0.3890 0.1567; 0.1629 0.3884 0.4070; 0.0886 0.3891 0.6569; 0.1616 0.3867 0.9057; 0.1461 0.6340 0.1391; 0.1023 0.6319 0.3886; 0.1472 0.6336 0.6392; 0.1029 0.6322 0.8882; 0.0872 0.8878 0.1500; 0.1595 0.8855 0.4008; 0.0907 0.8869 0.6513; 0.1587 0.8847 0.9003; 0.3981 0.1184 0.1385; 0.3534 0.1179 0.3891; 0.3973 0.1174 0.6385; 0.3515 0.1175 0.8889; 0.3394 0.3637 0.1569; 0.4125 0.3613 0.4076; 0.3391 0.3623 0.6569; 0.4117 0.3611 0.9072; 0.3959 0.6185 0.1381; 0.3526 0.6181 0.3882; 0.3970 0.6175 0.6382; 0.3524 0.6174 0.8885; 0.3371 0.8623 0.1570; 0.4107 0.8626 0.4069; 0.3391 0.8618 0.6563; 0.4100 0.8621 0.9069; 0.6482 0.1312 0.1377; 0.6037 0.1323 0.3878; 0.6477 0.1331 0.6380; 0.6014 0.1330 0.8881; 0.5893 0.3870 0.1554; 0.6624 0.3882 0.4065; 0.5890 0.3891 0.6568; 0.6612 0.3898 0.9065; 0.6456 0.6313 0.1388; 0.6032 0.6327 0.3889; 0.6475 0.6335 0.6394; 0.6022 0.6332 0.8893; 0.5867 0.8879 0.1568; 0.6612 0.8882 0.4079; 0.5885 0.8889 0.6577; 0.6601 0.8889 0.9072; 0.8996 0.1089 0.1355; 0.8532 0.1173 0.3866; 0.8979 0.1184 0.6379; 0.8501 0.1244 0.8845; 0.8377 0.3541 0.1608; 0.9136 0.3602 0.4078; 0.8391 0.3628 0.6566; 0.9100 0.3663 0.9063; 0.8960 0.6124 0.1377; 0.8530 0.6170 0.3871; 0.8980 0.6194 0.6374; 0.8532 0.6233 0.8859; 0.8335 0.8527 0.1626; 0.9112 0.8615 0.4060; 0.8399 0.8634 0.6558; 0.9086 0.8689 0.9070"}}, "notes_on_the_results": {"doubts": ["In LDA the band with the layers changing roles settled on another way than in r²SCAN+rVV10, so its top (37.3 meV per formula unit) isn't counted as this route's barrier.", "In r²SCAN+rVV10 the band with the layers changing roles turns sharply at its highest image, which thus wasn't climbing when the band ended. So that barrier is only that image's height, and may be no saddle's."]}, "run_times": ["tighter r²SCAN+rVV10 relaxations of the phases in our DFT code, 4 runs (96 atoms): 98 to 247 s each on 8 vCPUs (Intel Xeon).", "one route's r²SCAN+rVV10 relaxations and elastic bands in our DFT code, with starts and steps from PET-MAD, 4 runs (96 atoms): 550 to 2,068 s each on 8 vCPUs (Intel Xeon).", "a search for paths with PET-MAD, and its r²SCAN+rVV10 saddles in our DFT code, 2 runs (96 atoms): 594 to 1,035 s each on 16 vCPUs (AMD EPYC, AMD EPYC 9R45).", "r²SCAN+rVV10 single points in our DFT code, with a search for lower electronic states and Bader charges (96 atoms): 997 s on 16 vCPUs (Intel Xeon).", "the phases, bands and saddle relaxed again in r²SCAN, in our DFT code, with steps from PET-MAD (96 atoms): 5,454 s on 8 vCPUs (Intel Xeon).", "tighter r²SCAN relaxations of the phases in our DFT code (96 atoms): 816 s on 8 vCPUs (Intel Xeon).", "r²SCAN single points in our DFT code, with a search for lower electronic states (96 atoms): 752 s on 8 vCPUs (Intel Xeon).", "the phases, bands and saddle relaxed again in PBEsol, in our DFT code, with steps from PET-MAD (96 atoms): 895 s on 8 vCPUs (AMD EPYC).", "tighter PBEsol relaxations of the phases in our DFT code (96 atoms): 388 s on 8 vCPUs (Intel Xeon).", "PBEsol single points in our DFT code, with a search for lower electronic states (96 atoms): 170 s on 16 vCPUs (Intel Xeon).", "the phases, bands and saddle relaxed again in LDA, in our DFT code, with steps from PET-MAD (96 atoms): 2,737 s on 8 vCPUs (AMD EPYC).", "tighter LDA relaxations of the phases in our DFT code (96 atoms): 188 s on 8 vCPUs (Intel Xeon).", "LDA single points in our DFT code, with a search for lower electronic states (96 atoms): 90 s on 16 vCPUs (Intel Xeon).", "HSE06 single points in our DFT code, with a search for lower electronic states (96 atoms): 2,199 s on 16 vCPUs (Intel Xeon).", "r²SCAN+rVV10 single points in our DFT code, with a search for lower electronic states and Berry phases (96 atoms): 1,676 s on 16 vCPUs (Intel Xeon).", "r²SCAN single points in our DFT code, with a search for lower electronic states and Berry phases (96 atoms): 1,763 s on 8 vCPUs (Intel Xeon).", "PBEsol single points in our DFT code, with a search for lower electronic states and Berry phases (96 atoms): 332 s on 16 vCPUs (Intel Xeon).", "LDA single points in our DFT code, with a search for lower electronic states and Berry phases (96 atoms): 437 s on 16 vCPUs (AMD EPYC).", "r²SCAN+rVV10 single points in our DFT code, with a search for lower electronic states (96 atoms): 67 s on 16 vCPUs (AMD EPYC).", "HSE06 single points in our DFT code, with a search for lower electronic states (96 atoms): 69 s on one H100."]}